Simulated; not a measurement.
{"formula": "Pb4ZrTi3O12", "space_group": "I4mm", "property": "barrier to an ion's migration", "of": {"ion": "O", "charge": -2, "mechanism": "vacancy", "path": "the easiest that leads in all three directions"}, "method": {"name": "r²SCAN in a supercell, on paths from nudged elastic bands in the learned potential PET-MAD", "program": "The DFT code, with UPET 0.3.1 and ASE 3.30 for the paths", "known_error": "For doubly charged ions in crystals without moments we have compared only four barriers with measurements, which plain r²SCAN missed by 0.1 to 0.3 eV, three of them too low."}, "notes": ["The barrier is the least energy, above the lowest form of one isolated vacancy, at which the hops that were found join into one network in three directions. The energy to make the vacancy, its binding to other defects, and zero-point motion are left out.", "The supercell has 80 atoms and repeats every 11.1 Å, with the crystal's lattice held. The vacancy is made by removing O²⁻, against a uniform background charge, so no polaron goes with it.", "The potential's own values come from structures that the learned potential PET-MAD relaxed and DFT didn't. The potential was trained on r²SCAN, and has no notion of charge.", "An element's sites are numbered in the order in which the structure lists them.", "Fixed settings of the search for hops, unless a run says otherwise: BFGS relaxes the defect's forms to 0.015 eV/Å or for 150 steps, whichever comes first. A band starts with 5 to 9 images between its ends, and has springs of 1 eV/Å² and the improved tangent. FIRE moves it to 0.3 eV/Å or for 25 steps, and then, with its top image climbing and looser limits for the others, to 0.04 eV/Å or for 80 steps. A band that passes a resting place is split there. A top image that hasn't settled is then moved on its own, by BFGS. A hop is given up if its ends relax to other places, if over 0.12 eV/Å is left on its top image, or if an atom jumps over 2.2 Å between images. In a larger cell BFGS relaxes each form and saddle to 0.01 eV/Å or for 110 steps, with a saddle kept from moving along its band. Any band still running 120 minutes into the search is stopped, and so is any relaxation at 180 minutes.", "Fixed settings of DFT's correction of a hop: it takes up to 10 quasi-Newton steps, which start from the potential's force constants and move no atom over 0.2 Å. They end once the next is predicted to change the energy by under 0.02 eV, or 0.06 after the last that is allowed, and that change is added. A saddle whose first forces reach 0.15 eV/Å (rms) is also tested by a step off it, if any step is left.", "The values leave out spin–orbit coupling.", "The remaining notes are on the crystal's structure and ground state.", "The gap in r²SCAN is typically 20 to 30% too narrow, by our tests."], "caution": "Some of these results are doubtful; see the notes after them.", "values": {"barrier_in_all_three_directions_eV": 1.22, "hops_calculated_in_DFT": [{"between": "O4 and O4", "length_Å": 2.76, "direction": "along ⟨110⟩", "saddle_above_the_lowest_form_eV": 0.65}, {"between": "O3 and O4", "length_Å": 2.91, "direction": "along ⟨101⟩", "saddle_above_the_lowest_form_eV": 0.66}, {"between": "O2 and O4", "length_Å": 2.92, "direction": "along ⟨101⟩", "saddle_above_the_lowest_form_eV": 0.72}, {"between": "O4 and O1", "length_Å": 2.86, "direction": "along ⟨101⟩", "saddle_above_the_lowest_form_eV": 0.98}, {"between": "O3 and O4", "length_Å": 2.97, "direction": "along ⟨101⟩", "saddle_above_the_lowest_form_eV": 1.22}, {"between": "O3 and O1", "atoms_move_by_Å": [3.09, 2.89], "saddle_above_the_lowest_form_eV": 1.24}, {"between": "O4 and O1", "atoms_move_by_Å": [3.09, 2.74], "saddle_above_the_lowest_form_eV": 1.27}, {"between": "O3 and O3", "atoms_move_by_Å": [2.89, 2.86], "saddle_above_the_lowest_form_eV": 1.44}, {"between": "O3 and O2", "atoms_move_by_Å": [2.93, 2.89], "saddle_above_the_lowest_form_eV": 1.55}], "energy_above_the_lowest_form_eV": {"O3": 0.0, "O2": 0.27, "O4": 0.3, "O1": 0.41}, "neighbours_of_the_moving_ion": {"at_the_limiting_saddle": "1 Ti at 1.96 Å and 2 Pb at 2.31 to 2.36 Å", "nearest_other_atom_there": "O at 2.60 Å", "nearest_Ti_there_had_they_not_moved": "2.14 Å", "nearest_Ti_when_it_is_on_its_lattice_site": "2 at 2.01 Å"}, "by_the_learned_potential_alone": {"barrier_in_all_three_directions_without_size_correction_eV": 1.27, "energies_along_the_limiting_hop_without_size_correction_eV": [0.0, 0.3, 1.0, 1.23, 1.27, 0.74, 0.49], "limiting_hop_bows_by_Å": 0.2}}, "structure": {"cell": {"a": 7.869, "c": 8.669}, "sites": [["Pb", "8c", 0.241, 0.241, 0], ["Zr", "2a", 0, 0, 0.2853], ["Ti", "2a", 0, 0, 0.7703], ["Ti", "4b", 0, 0.5, 0.2744], ["O", "2a", 0, 0, 0.0594], ["O", "2a", 0, 0, 0.5675], ["O", "4b", 0, 0.5, 0.0734], ["O", "8d", 0.2482, 0, 0.8185], ["O", "8d", 0.2601, 0, 0.3261]], "relaxed_in": "r²SCAN", "starting_structure": "an ordered model of a disordered alloy, made by putting other elements into a structure from the Materials Project or the Crystallography Open Database and relaxing it with the learned potential PET-OMat"}, "ground_state": {"method": "r²SCAN", "program": "dft", "energy_above_hull_meV_per_atom": 17, "magnetic_order": "none"}, "notes_on_the_results": {"notes": ["As the potential relaxes it in this supercell, without DFT, the vacancy is lowest at O3. It is 0.44 eV higher at O2, 0.49 eV higher at O4 and 0.52 eV higher at O1. A plain vacancy at O5 isn't stable.", "The barrier isn't corrected for the strain between the defect and its periodic copies, which is often worth 0.1 eV. The potential's correction, from a cell of 320 atoms (15.7 Å), wasn't applied, since the potential is too far from r²SCAN here.", "On the potential's vacancy and saddle, r²SCAN found forces of 0.14 eV/Å (rms). Relaxing them in r²SCAN moved atoms by up to 0.11 Å. That took 1 step for the vacancy and 1 step for the saddle.", "The easiest path, which crosses the crystal in the ab plane, takes 0.66 eV, by a calculation that rests partly on structures which only the potential relaxed.", "In the supercell the potential has 0.87 eV for the saddle that limits its own easiest path, and on the same structures, with no atom moved, a second potential, PET-OMat, has 0.56 eV.", "The search follows a limited number of forms and hops, and can miss a lower path. Of 19 candidate hops, 14 were followed to a saddle, and 3 of those proved to be several hops in a row."]}, "run_times": {"this_property": ["The learned potential PET-MAD, relaxations and nudged elastic bands for a vacancy's hops (79 atoms, at least 14 paths, minima and saddles relaxed again with 319 atoms): 63 min on 16 vCPUs (AMD EPYC).", "The learned potential PET-MAD, finite-difference Hessian to precondition DFT's steps, 13 runs (79 atoms): 86 s to 2.7 min each on 4 vCPUs (AMD EPYC), summing to 27 min.", "r²SCAN single point, 31 runs (79 atoms, 1 k-point, charged cell): 23 to 36 s each on 4 vCPUs (AMD EPYC), summing to 15 min.", "Together these used 20 vCPU-hours."]}}